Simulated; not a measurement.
{"formula": "Dy4Po3S4", "space_group": "C2/m", "property": "orbital make-up of the electronic states", "method": {"name": "r²SCAN+rVV10, with Löwdin's projections of the states", "program": "our DFT code", "known_error": "In our tests on 61 crystals, our DFT code and VASP agreed within 0.05 eV on a centre and 1 point on a share nine times in ten, but another choice of orbitals often changes a share by 10 to 60% of itself, and typically moves a centre by 0.1 eV, or by 0.3 for an early metal's d and 0.7 for a metal's p."}, "notes": ["Our DFT code projects the states on free atoms' orbitals, made orthogonal by Löwdin's method, and our own script averages over energy, so counts and shares are approximate.", "A shell's centre is the mean energy of the middle 80% of its filled states, over all its element's atoms, and its marks are the means around their 10% and 90% points. Its count includes its share of the bonds, so a formally empty shell has one too.", "Energies are from the valence-band top, and states are counted down to −17 eV. A shell may have gaps between its marks, so its centre is a mean and needn't be a level. Weight in a distant band can pull a mark far out, and the centre too.", "The shares of the highest filled and the lowest empty state are means over any states that are degenerate with them. Those within 0.3 eV can differ, since a flatter band nearby can outweigh that state.", "The rest of the states lies in shells that aren't named, such as most elements' outer s, or in no orbital, as between the atoms. Most metals' empty p shells aren't projected on, so their neighbours' counts and shares take in part of that weight.", "The d shell of Dy is wide enough to take in part of the neighbours' states, so its weight in the filled states can be too high.", "These states are calculated without spin–orbit coupling, which would split Po 6p.", "The remaining notes are on the crystal's structure and ground state.", "Nearly all the compounds of Po from which the hull is built are copies of like elements' compounds, so a missing competing phase is likelier than usual.", "Dy is calculated as trivalent, with its 4f electrons held in the core, so their moment and levels are left out. Its PAW file is pslibrary's, regenerated with an added f projector that was set by agreement with VASP.", "Without spin–orbit coupling, the gap in r²SCAN+rVV10 of a compound of Pb, Bi or Po can be far wider than the real one, as it is in PbTe and Bi₂Te₃.", "With spin–orbit coupling a gap in r²SCAN+rVV10 is usually too narrow, so it needn't be nearer the real one than the gap without.", "The ground state's values with spin–orbit coupling are our DFT code's without it, plus the changes that VASP finds in r²SCAN, since our DFT code can't add it with our PAW files that hold 4f electrons in the core."], "caution": "The crystal's structure or ground state is in some doubt; see the notes after the results.", "structure": {"cell": {"a": 6.717, "b": 14.007, "c": 6.698, "beta": 102.29}, "sites": [["Dy", "8j", 0.2363, 0.3376, 0.7427], ["Po", "2a", 0, 0, 0], ["Po", "4i", 0.3578, 0, 0.6454], ["S", "4g", 0, 0.2791, 0], ["S", "4h", 0, 0.2127, 0.5]], "relaxed_in": "r²SCAN+rVV10", "starting_structure": "a guess, made by putting other elements into another crystal's structure, with its cell estimated from like compounds, by learned potentials and a fit to DFT's volumes"}, "values": {"filled_shells": {"Dy 5d": {"electrons_per_atom": 1.9, "centre_eV": null, "lower_mark_eV": null, "upper_mark_eV": -1.0}, "Po 6p": {"electrons_per_atom": 4.3, "centre_eV": -1.9, "lower_mark_eV": -3.8, "upper_mark_eV": -0.5}, "S 3p": {"electrons_per_atom": 4.7, "centre_eV": -2.78, "lower_mark_eV": -4.1, "upper_mark_eV": -1.3}}, "shares_within_0.3_eV_of_the_valence_band_top_percent": {"Po 6p": 79, "Dy 5d": 10, "S 3p": 8, "the rest": 3}, "shares_within_0.3_eV_of_the_conduction_band_bottom_percent": {"Po 6p": 75, "Dy 5d": 17, "S 3p": 1, "the rest": 7}, "shares_of_the_highest_filled_state_percent": {"Po 6p": 82, "Dy 5d": 8, "S 3p": 7, "the rest": 3}, "shares_of_the_lowest_empty_state_percent": {"Po 6p": 70, "Dy 5d": 22, "S 3p": 1, "the rest": 7}}, "ground_state": {"method": "r²SCAN+rVV10", "program": "our DFT code", "energy_above_hull_meV_per_atom": 0, "magnetic_order_without_4f_moments": "none"}, "notes_on_the_results": {"notes": ["Part of Dy 5d lies far down, among the s bands, which pull its lower mark down to −11.5 eV, and can pull its centre too, which comes out at −3.55 eV, so neither is given as a value.", "The remaining notes are on the crystal's structure and ground state.", "The ground state's band edges weren't searched for again with spin–orbit coupling, so its gap with that may be too wide."]}, "run_times": {"this_property": ["Our DFT code, r²SCAN+rVV10 single point with density of states (11 atoms, 100 k-points, 900-point k-mesh for the density of states): 52 s on 16 vCPUs (Intel Xeon)."]}}